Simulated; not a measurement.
{"formula": "C16H15N3O2", "space_group": "P-1", "property": "Bader charges", "method": {"name": "r²SCAN+rVV10, with Bader's analysis of the density", "program": "our DFT code", "known_error": "In our tests on over 100 crystals, our DFT code's and VASP's mean charges of an element differed by 0.01 e in the median, and by about 0.3 e at most, in perchlorates, where our DFT code's match a calculation with all the electrons."}, "notes": ["Sites are numbered by element in the order of the structure's list, and are given only where an element's atoms differ by 0.05 e or more.", "A Bader charge is not an oxidation state: in a salt it's usually smaller, and in an alloy it also counts how the atoms share the space.", "Our own script averages the atoms' charges, and gives any maximum of the density on a bond between two like atoms of a non-metal or metalloid to those atoms.", "The remaining notes are on the crystal's structure and ground state.", "In a crystal of molecules, the gap in r²SCAN+rVV10 was typically 35 to 45% narrower than by G₀W₀ in our tests."], "values": {"mean_charges_e": {"C": 0.31, "H": 0.09, "O": -1.24, "N": -1.31}, "charges_of_unlike_sites_e": {"C1": 0.61, "C2": 0.01, "C3": -0.04, "C4": 0.48, "C5": -0.03, "C6": 1.0, "C7": -0.02, "C8": -0.02, "C9": 0.02, "C10": 1.48, "C11": 0.0, "C12": -0.04, "C13": 1.3, "C14": 0.0, "C15": -0.05, "C16": 0.31, "H1": 0.08, "H2": 0.07, "H3": 0.05, "H4": 0.04, "H5": 0.13, "H6": 0.05, "H7": 0.03, "H8": 0.06, "H9": 0.06, "H10": 0.52, "H11": 0.06, "H12": 0.04, "H13": 0.09, "H14": 0.07, "H15": 0.04, "N1": -1.28, "N2": -1.36, "N3": -1.3}, "mean_basin_volumes_Å3": {"C": 9.2, "H": 6.2, "O": 16.6, "N": 13.0}}, "structure": {"cell": {"a": 8.64, "b": 8.875, "c": 9.263, "alpha": 91.26, "beta": 115.35, "gamma": 98.49}, "sites": [["C", "2i", 0.0026, 0.2534, 0.1483], ["C", "2i", 0.0157, 0.2762, 0.0038], ["C", "2i", 0.0816, 0.8217, 0.2858], ["C", "2i", 0.085, 0.8275, 0.1271], ["C", "2i", 0.1156, 0.3603, 0.294], ["C", "2i", 0.2059, 0.9615, 0.9679], ["C", "2i", 0.2714, 0.5947, 0.6563], ["C", "2i", 0.3094, 0.0742, 0.6791], ["C", "2i", 0.3241, 0.0867, 0.9653], ["C", "2i", 0.3226, 0.5929, 0.8323], ["C", "2i", 0.3682, 0.1332, 0.838], ["C", "2i", 0.3803, 0.1477, 0.5844], ["C", "2i", 0.4278, 0.1915, 0.1041], ["C", "2i", 0.4321, 0.6601, 0.1957], ["C", "2i", 0.4935, 0.7209, 0.3546], ["C", "2i", 0.4988, 0.2653, 0.8989], ["H", "2i", 0.0101, 0.2777, 0.7163], ["H", "2i", 0.0414, 0.925, 0.3149], ["H", "2i", 0.0856, 0.4756, 0.273], ["H", "2i", 0.0965, 0.3226, 0.397], ["H", "2i", 0.1052, 0.37, -0.005], ["H", "2i", 0.212, 0.8174, 0.379], ["H", "2i", 0.1478, 0.5173, 0.5947], ["H", "2i", 0.2103, 0.9726, 0.6321], ["H", "2i", 0.2521, 0.3647, 0.3193], ["H", "2i", 0.2743, 0.0268, 0.2014], ["H", "2i", 0.261, 0.7099, 0.6194], ["H", "2i", 0.3366, 0.1036, 0.4608], ["H", "2i", 0.3347, 0.5581, 0.1481], ["H", "2i", 0.3685, 0.555, 0.6262], ["H", "2i", 0.4427, 0.6646, 0.4319], ["O", "2i", 0.242, 0.5017, 0.883], ["O", "2i", 0.4262, 0.197, 0.2375], ["N", "2i", 0.106, 0.8618, 0.8378], ["N", "2i", 0.1924, 0.9442, 0.1094], ["N", "2i", 0.4608, 0.7013, 0.9376]], "relaxed_in": "r²SCAN+rVV10", "starting_structure": "a measured one from the Crystallography Open Database"}, "ground_state": {"method": "r²SCAN+rVV10", "program": "our DFT code", "energy_above_hull_meV_per_atom": 159, "magnetic_order": "none"}, "run_times": {"this_property": ["Our DFT code, r²SCAN+rVV10 single point with Bader charges (72 atoms, 75 k-points): 61 s on 16 vCPUs (Intel Xeon)."]}}